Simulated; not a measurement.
{"series": "Thermal ALD on HfN(100) from Hf(CH3)2Cp2", "what_changes": "the co-reactant", "about": "These values are gathered from the members' own records, and the series may have further members that aren't given here. A pair of members is compared in the methods that have both. The methods disagree on it if two put it in opposite orders, each by more than any stated margin, and it's otherwise too close to tell if one is within that margin. Signs are counted likewise. A percentage is null where the mean size is within the margin. Agreement between methods doesn't show that they're right.", "quantities": [{"quantity": "the width of the film's window of self-limited growth up to 400 °C, in K (25 for each temperature in it)", "methods_and_checks": ["Our own mean-field simulations of thermal ALD on one face of the film, every 25 °C from 50 to 650 °C, with rate constants from plane-wave DFT: rev-vdW-DF2's structures and vibrations, and each functional's single points. Doses are 10 Pa of the precursor for 2 s and 100 Pa of each co-reactant for 10 s. optB88-vdW is close kin to rev-vdW-DF2, and RPBE has no dispersion, which can give a molecule a false barrier to landing. The model has only the film's own surface and buries free carbon only where a quantity says so, so it can miss the decomposition that ends a real window. It assumes that by-products never return, so that an uphill cycle can run, that a dose of Si or B limits itself, and that just one layer of a compound film can react in a cycle, and mixes freely. It also assumes that H and a co-reactant's own species don't crowd the precursor's, though in DFT's layers they do. Many windows rest on that, so a note gives rev-vdW-DF2's value with shared crowding where it differs. Each cycle has its own list of steps, whose choice can change a carbon-bearing precursor's growth hundreds of times, and decide whether there is any. A full layer can jam, since a step's products need their whole size in it, which can give a false lack of growth. Growth can be very sensitive to those sizes: making one residue 7% smaller cut one cycle's a hundredfold, and giving fragments that differ only in H their own sizes, in place of one, moved some onsets by over 200 K, in several functionals alike. Growth counts as the film's where it's near its composition, the precursor doesn't go on depositing with its residues, and no one foreign solid stays favoured, with over one atom a nm² of its foreign elements on the face, through all the doses (in unlimited growth, the precursor's) of the last cycle, or of most of the last ones where they swing. One usually is after some dose, so a real film may be impure. Growth doesn't count as self-limited where a longer dose of the precursor, or of a co-reactant with Al or Zn, was found to raise the deposit steeply, to several layers. All four functionals put every checked deposition from a halide, a carbonyl or RuO4 too far uphill, by about half of its enthalpy's mean size, so a lack of growth, or etching, may be false even where they agree. This model missed our pass mark against published processes (70% of each outcome right, and temperatures within 50 K, better than guessing their median and 75% in order). So did an earlier version, whose cases guided its changes. It ran at its own doses, on flat faces, and is fitted to no case, but wasn't built blind to any. Growth counted, self-limited or not, at any temperature that the paper tried, unless one foreign solid stayed favoured. The figures are rev-vdW-DF2's. Its new cases are too few for a pass. Of 6 processes that grew the metal, it grew it in 3, but all of those are just old cases with one more dose. In 6 that grew an oxide or a nitride, it grew no metal, but nothing else either. For 7 precursors, its temperatures of decomposition were a mean 219 K from the published ones (42% of the absolute temperature; +162 K with its sign), or 120 K (23%; +40 K) if their carbon can become graphite, against 85 K for guessing their median. Many of the published ones are only upper bounds, and one is disputed. On the old cases, which are no test of the changes, it grew the metal in 19 of the 24 that did (RPBE in 4, and rev-vdW-DF2 in 2 if every adsorbate crowds every other), and wrongly in 3 of the 11 that didn't. It was off by 78 K (16%; +58 K) in 18 lowest reported temperatures of growth, against 47 K for guessing, and by 267 K (50%; +255 K) in 8 of decomposition, or 126 K (24%; +37 K) with graphite, against 86 K. Temperatures outside 50 to 650 °C count as those ends, and without graphite 9 of the 15 precursors didn't decompose below 650 °C. Most of the processes that grew the metal burn the ligands of Ru, Rh or Ir, and none confirms the model's growth from a chloride, or of a silicide or an aluminide. The model also missed our pass mark on published processes for Co, Cu, Ni, Pt, W and four nitrides, with no silicide or aluminide among them. They were listed beforehand, but the model was then changed after runs on closely related cycles, and a few weren't calculated. In rev-vdW-DF2 it grew the metal in 13 of 15 that did (7 if every adsorbate crowds every other, and 4 in RPBE), though two of those were only a Cu precursor's own decomposition. The count stayed at 13 until more of nitrogen's steps were added, which made it 14, but that came after these results had been seen, so the gain is no test. It grew the metal in just 2 of 12 more that had been set aside as poorer tests. It grew a conducting nitride in 2 of 10 that did, and only from 450 °C. Of 28 that gave an oxide, another nitride or nothing, it wrongly grew the conductor in 11 (4 with that crowding), and nothing in 14. With O₂ or O₃ as the only co-reactant, all 12 processes of Co, Cu, Ni and W really gave oxides, but it gave the metal in 7. It was off by a mean 122 K (23% of the absolute temperature; +89 K with its sign) in 11 lowest reported temperatures of growth, most of all on the nitrides, against 79 K for guessing their median. In 11 temperatures of decomposition, many only bounds and none on Cu or Ni, it was off by 264 K (51%; +264 K), or 135 K (26%; +84 K) with graphite, against 66 K. Those figures count as 650 °C the 2 that didn't grow below that, and the 7 that didn't decompose (1 with graphite)."], "members": [{"member": "(CH3)2NNH2", "note": "On a nitride the model has only some of the states through which a real cycle may run, and the metal has to lose its halogens and organic ligands before it joins the film. That can decide the outcome, so a lack of growth may be false. In rev-vdW-DF2 a deposit of another composition grows at 625 to 650 °C, which doesn't count as the film. At 625 °C the solids gain 1.3 N for each Hf. Any metal from the precursor by itself grows at this compound face's rates, though it would soon cover the face, so such growth may be false. The precursor's carbon has no sink in the model's main runs, so any that stays shuts the face, and limits the growth by assumption. A lack of deposition by the precursor alone, or a window's upper end, is therefore no sign that it's stable. In the other limit, if its carbon can also become graphite with no barrier, which may be too easy, the precursor alone first goes on depositing at 550 °C in rev-vdW-DF2. Only bare C atoms and chains become graphite, so any other fragments can jam the face, and delay that by over 100 K. Growth counts as self-limited at 625 to 650 °C in optB88-vdW, though it's unlimited at a lower temperature. Only thresholds tell the two apart, so it may still rise in step with the dose. Near or below the simulated amounts of NH2*, DFT's layers rebuild the face or react, so their saturation is unsure, and a real face may go on reacting.", "rev-vdW-DF2": 0.0, "r²SCAN+rVV10": 0.0, "optB88-vdW": 0.0, "RPBE": 0.0}, {"member": "(CH3)3CNH2", "note": "On a nitride the model has only some of the states through which a real cycle may run, and the metal has to lose its halogens and organic ligands before it joins the film. That can decide the outcome, so a lack of growth may be false. Any metal from the precursor by itself grows at this compound face's rates, though it would soon cover the face, so such growth may be false. The precursor's carbon has no sink in the model's main runs, so any that stays shuts the face, and limits the growth by assumption. A lack of deposition by the precursor alone, or a window's upper end, is therefore no sign that it's stable. In the other limit, if its carbon can also become graphite with no barrier, which may be too easy, the precursor alone first goes on depositing at 550 °C in rev-vdW-DF2. Only bare C atoms and chains become graphite, so any other fragments can jam the face, and delay that by over 100 K.", "rev-vdW-DF2": 0.0, "r²SCAN+rVV10": 0.0, "optB88-vdW": 0.0, "RPBE": 0.0}, {"member": "H2 and then NH3", "note": "On a nitride the model has only some of the states through which a real cycle may run, and the metal has to lose its halogens and organic ligands before it joins the film. That can decide the outcome, so a lack of growth may be false. In rev-vdW-DF2 a deposit of another composition grows at 525 to 650 °C, which doesn't count as the film. At 525 °C the solids gain 1.3 N for each Hf. Any metal from the precursor by itself grows at this compound face's rates, though it would soon cover the face, so such growth may be false. The precursor's carbon has no sink in the model's main runs, so any that stays shuts the face, and limits the growth by assumption. A lack of deposition by the precursor alone, or a window's upper end, is therefore no sign that it's stable. In the other limit, if its carbon can also become graphite with no barrier, which may be too easy, the precursor alone first goes on depositing at 550 °C in rev-vdW-DF2. Only bare C atoms and chains become graphite, so any other fragments can jam the face, and delay that by over 100 K.", "rev-vdW-DF2": 0.0, "r²SCAN+rVV10": 0.0, "optB88-vdW": 0.0, "RPBE": 0.0}, {"member": "N2H4", "note": "On a nitride the model has only some of the states through which a real cycle may run, and the metal has to lose its halogens and organic ligands before it joins the film. That can decide the outcome, so a lack of growth may be false. In rev-vdW-DF2 a deposit of another composition grows at 525 to 650 °C, which doesn't count as the film. At 525 °C the solids gain 1.3 N for each Hf. Any metal from the precursor by itself grows at this compound face's rates, though it would soon cover the face, so such growth may be false. The precursor's carbon has no sink in the model's main runs, so any that stays shuts the face, and limits the growth by assumption. A lack of deposition by the precursor alone, or a window's upper end, is therefore no sign that it's stable. In the other limit, if its carbon can also become graphite with no barrier, which may be too easy, the precursor alone first goes on depositing at 550 °C in rev-vdW-DF2. Only bare C atoms and chains become graphite, so any other fragments can jam the face, and delay that by over 100 K. Near or below the simulated amounts of NH2*, DFT's layers rebuild the face or react, so their saturation is unsure, and a real face may go on reacting.", "rev-vdW-DF2": 0.0, "r²SCAN+rVV10": 0.0, "optB88-vdW": 0.0, "RPBE": 0.0}, {"member": "NH3", "note": "On a nitride the model has only some of the states through which a real cycle may run, and the metal has to lose its halogens and organic ligands before it joins the film. That can decide the outcome, so a lack of growth may be false. In rev-vdW-DF2 a deposit of another composition grows at 525 to 650 °C, which doesn't count as the film. At 525 °C the solids gain 1.3 N for each Hf. Any metal from the precursor by itself grows at this compound face's rates, though it would soon cover the face, so such growth may be false. The precursor's carbon has no sink in the model's main runs, so any that stays shuts the face, and limits the growth by assumption. A lack of deposition by the precursor alone, or a window's upper end, is therefore no sign that it's stable. In the other limit, if its carbon can also become graphite with no barrier, which may be too easy, the precursor alone first goes on depositing at 550 °C in rev-vdW-DF2. Only bare C atoms and chains become graphite, so any other fragments can jam the face, and delay that by over 100 K. Near or below the simulated amounts of NH2*, DFT's layers rebuild the face or react, so their saturation is unsure, and a real face may go on reacting.", "rev-vdW-DF2": 0.0, "r²SCAN+rVV10": 0.0, "optB88-vdW": 0.0, "RPBE": 0.0}, {"member": "NH3 and then H2", "note": "On a nitride the model has only some of the states through which a real cycle may run, and the metal has to lose its halogens and organic ligands before it joins the film. That can decide the outcome, so a lack of growth may be false. Any metal from the precursor by itself grows at this compound face's rates, though it would soon cover the face, so such growth may be false. The precursor's carbon has no sink in the model's main runs, so any that stays shuts the face, and limits the growth by assumption. A lack of deposition by the precursor alone, or a window's upper end, is therefore no sign that it's stable. In the other limit, if its carbon can also become graphite with no barrier, which may be too easy, the precursor alone first goes on depositing at 550 °C in rev-vdW-DF2. Only bare C atoms and chains become graphite, so any other fragments can jam the face, and delay that by over 100 K.", "rev-vdW-DF2": 0.0, "r²SCAN+rVV10": 0.0, "optB88-vdW": 0.0, "RPBE": 0.0}], "agreement": {"margin": 25.0, "all methods but RPBE": {"on_each_member's_sign": {"agree": 0, "disagree": 0, "too_close_to_tell": 6}, "on_each_pair's_order": {"agree": 0, "disagree": 0, "too_close_to_tell": 15}}, "all methods": {"on_each_member's_sign": {"agree": 0, "disagree": 0, "too_close_to_tell": 6}, "on_each_pair's_order": {"agree": 0, "disagree": 0, "too_close_to_tell": 15}}, "r²SCAN+rVV10 against rev-vdW-DF2": {"on_each_member's_sign": {"agree": 0, "disagree": 0, "too_close_to_tell": 6}, "on_each_pair's_order": {"agree": 0, "disagree": 0, "too_close_to_tell": 15}, "mean_difference": 0.0, "mean_absolute_difference_as_percent_of_the_mean_size": null, "mean_absolute_difference_in_changes_between_members_as_percent_of_their_mean_size": null}, "optB88-vdW against rev-vdW-DF2": {"on_each_member's_sign": {"agree": 0, "disagree": 0, "too_close_to_tell": 6}, "on_each_pair's_order": {"agree": 0, "disagree": 0, "too_close_to_tell": 15}, "mean_difference": 0.0, "mean_absolute_difference_as_percent_of_the_mean_size": null, "mean_absolute_difference_in_changes_between_members_as_percent_of_their_mean_size": null}, "RPBE against rev-vdW-DF2": {"on_each_member's_sign": {"agree": 0, "disagree": 0, "too_close_to_tell": 6}, "on_each_pair's_order": {"agree": 0, "disagree": 0, "too_close_to_tell": 15}, "mean_difference": 0.0, "mean_absolute_difference_as_percent_of_the_mean_size": null, "mean_absolute_difference_in_changes_between_members_as_percent_of_their_mean_size": null}}}]}